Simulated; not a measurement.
{"material": "amorphous Hf₆₃Zr₂₇Y₁₀ oxide", "nominal_atomic_percent": {"Hf": 21.36, "O": 66.1, "Y": 3.39, "Zr": 9.15}, "how_its_cells_were_made": "The learned potential PET-MAD-S 1.6 cooled 6 melts of about 101 atoms (starting temperature 4300 to 4500 K) at 95 to 99 K/ps, with its pressure corrected to DFT's, to 45% of their starting temperature, and then to 300 K in a few ps. VASP, in r²SCAN+rVV10 without spin, then relaxed each glass's atoms and volume at 0 K. Springs kept the hot anions from pairing. So fast a quench leaves more disorder than a real glass has, and the composition may really crystallise or unmix.", "cell": "Number 2 of 6. One cell's values scatter about the glass's.", "atoms_in_the_cell": {"Hf": 22, "O": 67, "Y": 2, "Zr": 10}, "structure": {"method": "A learned potential's quench, last relaxed in r²SCAN+rVV10 by our DFT code.", "cubic_cell_side_angstrom": 10.898, "positions_angstrom": {"Hf": [[4.9, 9.86, 1.89], [4.24, 2.56, 7.65], [10.37, 0.27, 8.08], [4.19, 2.13, 0.23], [6.09, 2.47, 3.86], [2.6, 8.45, 6.75], [5.26, 5.45, 2.29], [5.68, 7.99, 8.02], [2.41, 10.11, 9.68], [7.88, 2.52, 0.64], [6.68, 0.78, 8.67], [3.93, 5.62, 5.54], [10.67, 2.34, 2.71], [2.66, 7.82, 3.14], [8.19, 9.58, 10.61], [1.08, 3.02, 5.86], [1.17, 2.18, 10.31], [8.64, 4.56, 3.95], [5.8, 10.45, 5.49], [3.87, 7.4, 0.02], [1.66, 5.32, 0.89], [8.03, 10.53, 2.83]], "O": [[0.63, 4.12, 7.44], [6.69, 9.71, 9.01], [7.33, 1.6, 2.34], [4.8, 0.88, 1.57], [8.72, 6.29, 2.95], [6.78, 5.92, 1.01], [2.59, 7.16, 5.01], [10.88, 1.55, 6.55], [6.85, 9.77, 1.22], [8.9, 7.75, 0.25], [5.31, 6.31, 4.21], [4.67, 1.03, 4.34], [1.11, 9.38, 7.92], [9.54, 9.48, 8.99], [7.87, 0.88, 10.39], [2.6, 0.83, 0.03], [4.64, 3.41, 2.67], [2.05, 7.37, 1.28], [2.42, 4.31, 5.0], [9.45, 10.03, 1.3], [8.36, 1.03, 7.58], [5.62, 1.0, 6.93], [6.07, 3.09, 0.2], [5.25, 3.77, 5.57], [10.0, 6.14, 8.96], [2.59, 3.26, 0.94], [1.32, 0.74, 8.85], [2.76, 1.84, 6.32], [10.13, 7.66, 6.19], [10.23, 3.31, 4.69], [3.26, 9.76, 3.19], [7.36, 0.6, 4.7], [4.3, 7.15, 6.82], [0.97, 9.12, 10.59], [2.4, 6.31, 10.02], [6.83, 4.29, 3.1], [6.59, 8.77, 6.3], [4.32, 5.36, 0.44], [3.69, 4.64, 7.39], [9.71, 10.39, 6.19], [2.96, 3.09, 9.21], [0.65, 8.48, 3.1], [6.06, 3.35, 8.3], [10.79, 6.25, 1.03], [8.76, 8.96, 3.83], [8.39, 4.28, 10.4], [10.88, 1.66, 0.94], [3.69, 8.88, 8.54], [4.76, 1.27, 9.32], [1.59, 1.88, 3.85], [7.67, 3.03, 5.08], [8.72, 3.71, 7.29], [1.55, 6.83, 7.57], [4.56, 7.63, 1.99], [3.06, 5.56, 2.75], [3.92, 9.91, 5.97], [0.78, 4.26, 10.15], [5.55, 7.26, 9.88], [6.57, 6.08, 7.85], [6.14, 9.53, 3.63], [9.14, 3.63, 2.03], [1.49, 9.73, 5.35], [0.84, 4.12, 2.45], [7.91, 5.71, 5.42], [9.71, 0.79, 3.68], [10.23, 2.13, 9.27], [3.84, 9.42, 0.21]], "Y": [[7.21, 7.55, 4.5], [6.1, 5.07, 9.91]], "Zr": [[2.8, 0.28, 4.78], [9.84, 4.11, 8.82], [10.86, 8.36, 1.18], [2.08, 5.05, 8.53], [8.78, 5.84, 0.98], [6.95, 4.4, 6.71], [9.02, 1.52, 5.63], [10.62, 7.79, 8.1], [2.68, 3.55, 3.1], [10.46, 9.11, 4.91]]}}, "density": {"method": "The volume that VASP's r²SCAN+rVV10 gave after the learned potential's quench.", "known_error": "It was 4% from the measured density (root mean square) in 45 oxide glasses and dense films.", "g_per_cm3": 7.81}, "thermal_conductivity": {"method": "Calculated by the harmonic theory of Allen and Feldman, in r²SCAN+rVV10 without spin, by our plane-wave PAW DFT code. That relaxed the cell's atoms again at its volume, to 0.003 eV/Å, and found its force constants by perturbation theory, at 500 eV and Γ. They were interpolated to 4×4×4 wavevectors, with the long-ranged forces of the Born charges. A mode's diffusivity sums its couplings to the others by the heat flux, and we gave that sum's delta function a Gaussian's standard deviation of 1.1 meV, which is four spacings of the lower half of the modes. The modes have Bose–Einstein statistics, and the structure is frozen at every temperature. Anharmonicity, the long free paths of sound waves, any electrons' heat and a film's interfaces are left out.", "known_error": "It usually reads low, and it failed its check on films. For about 55 bulk oxide glasses at room temperature, it gave a median 0.8 of the measured value, and 0.65 to 1.1 for eight in ten. About a quarter of those were measured as diffusivities, which we multiplied by our own heat capacities. For 19 oxide and nitride films the median was 0.8 too, but that range was 0.5 to 1.6, and it predicted the changes between one laboratory's films no better than assuming none. In–Zn and In–Ga–Zn oxides read 0.45 to 0.75, and no oxide of Hf or Zr could be checked. Other temperatures are nearly unchecked, and the cold values can be much lower still, as Si₃N₄'s was at 100 K.", "cautions": ["Some of these results are doubtful; see the notes after them."], "at_300_k_w_per_m_k": 0.858, "along_x_y_and_z_at_300_k_w_per_m_k": [0.877, 0.832, 0.865], "by_temperature_w_per_m_k": {"100 K": 0.428, "150 K": 0.591, "200 K": 0.711, "250 K": 0.797, "300 K": 0.858, "400 K": 0.934, "500 K": 0.976, "600 K": 1.0}, "notes_on_the_results": {"cautions": ["In this cell, the Bragg reflections are near or over our limit for a glass, so there may be some crystalline order.", "In this cell, some interpolated modes away from Γ are imaginary, and are left out."]}}, "dielectric_response": {"method": "Perturbation theory in r²SCAN+rVV10 by our DFT code, on a shifted 2×2×2 mesh, with the ions' part from the harmonic modes at Γ. One soft mode can dominate that part in a cell.", "known_error": "These weren't themselves checked against measurements. In 356 oxide cells both constants were a median 2% above those of a method in VASP, whose static constant erred by about 25% against measured oxides. That one was 1.6 to 1.8 times too high for five of nine films with much La or Zr, and only 0.4 to 0.6 of the four highest measured constants, those of Nb₂O₅, SrTa₂O₆, LaLuO₃ and a bismuth borate.", "electronic_dielectric_constant": 4.36, "static_dielectric_constant": 20.6, "mean_born_charges_e": {"Hf": 5.06, "O": -2.55, "Y": 3.94, "Zr": 5.16}}, "run_times": ["r²SCAN+rVV10 relaxation, perturbation theory with a field and Allen–Feldman sums in our DFT code (101 atoms): 913 s on 16 vCPUs (AMD EPYC)."]}